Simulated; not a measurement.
{"formula": "FeNiPt6", "space_group": "P4/mmm", "property": "optical response and colour of a metal", "method": {"name": "r²SCAN", "program": "dft", "known_error": "In our tests on 21 metals, its reflectance near 633 nm missed the measured one by 4 percentage points in the median, but by 19 to 28 in copper, TiN and AuAl₂, and in an earlier test by 38 in VN."}, "notes": ["The spectrum is that of independent particles, without local fields or spin–orbit coupling. The free electrons' damping isn't calculated, but taken as 0.1 eV. The transitions between bands are smeared by 0.1 eV, and their lifetimes, which would smooth peaks and dips, are left out.", "A reflectance is a flat surface's at normal incidence, and the colour is that of its mirror reflection in daylight. They and ε are means over polarisations. The film is free-standing and has that mean ε, and the sunlight is AM1.5G. The sphere is far smaller than the wavelength, and a value for a range is a mean over photon energy.", "These are the figures of the magnetic order that is given, and can change much with that order. The plasma energy and colour can be far off if the moments are false.", "The lowest plasmon is taken as the first energy at which ε₁ rises through zero with an ε₂ under 2, or under 5 if that zero is sharp.", "The remaining notes are on the crystal's structure and ground state.", "r²SCAN puts the magnetic metals Cr, Fe and Co too low in energy beside many of their compounds, so one that has been made can seem unstable, most of all where that element is among its competing phases.", "r²SCAN can give a metal moments that are too large, or that the real one lacks, and can choose the wrong order."], "values": {"unscreened_plasma_energy_of_free_electrons_eV": 5.76, "polarisation_of_plasmon_and_onset": "none, as they are those of the mean ε", "lowest_plasmon_eV": null, "interband_onset_eV": null, "reflectance_percent": {"450 nm": 70, "550 nm": 71, "633 nm": 69, "650 nm": 69}, "permittivity_at_633_nm": {"ε1": -13, "ε2": 31}, "interband_ε2": {"0.5 eV": 92, "0.75 eV": 85, "1 eV": 69, "1.25 eV": 49, "1.5 eV": 38, "2 eV": 31, "3 eV": 13, "5 eV": 5.1}, "plasmonic_quality_−ε1/ε2_at_633_nm": 0.43, "colour_CIELAB": {"L*": 87, "a*": -1, "b*": 0, "C*": 1}, "sunlight_absorbed_by_an_opaque_piece_percent": 27, "daylight_through_a_10_nm_film_percent": 13, "width_of_hyperbolic_range_eV": 0.0, "absorption_of_a_small_sphere_in_water_um2_per_um3": {"400 to 700 nm": 10, "700 to 1350 nm": 2.8}, "mean_interband_ε2_from_800_to_2500_nm": 65}, "structure": {"cell": {"a": 3.873, "c": 7.717}, "sites": [["Fe", "1a", 0, 0, 0], ["Ni", "1b", 0, 0, 0.5], ["Pt", "1c", 0.5, 0.5, 0], ["Pt", "1d", 0.5, 0.5, 0.5], ["Pt", "4i", 0, 0.5, 0.2491]], "relaxed_in": "r²SCAN", "starting_structure": "a calculated one from the Materials Project"}, "ground_state": {"method": "r²SCAN", "program": "dft", "energy_above_hull_meV_per_atom": 17, "magnetic_order": "ferromagnetic"}, "notes_on_the_results": {"notes": ["The free electrons' plasma energy is 5.76 eV (5.8 across c and 5.7 along c). The mean ε₁ first rises through zero at 6.89 eV, but with an ε₂ of 4.0 that is too damped to count as a plasmon. With such a loss a zero counts only if its width is under a fifth of its energy, and this one's width is more than that energy. The mean ε has no plasmon up to 24 eV.", "The mean ε₂ of the transitions between bands is already over 1 at 0.3 eV, the lowest energy that is looked at, so no onset is given.", "At 633 nm, depending on the polarisation, it reflects 68% across c and 71% along c, a contrast of 3 points.", "The absorption of a small sphere of it in water has no strong, clear peak between 0.5 and 5 eV, but rises to 105 μm² per μm³ by 5 eV. The sphere's plasmon needs ε₁ near −3.5 and a small ε₂.", "From 6.72 eV to 6.93 eV, ε₁ is negative for one polarisation and positive for another. But to count as hyperbolic it has to be larger in size than ε₂ in both, and no such range is 0.05 eV wide. Within that stretch it comes nearest at 6.87 eV, where ε is −0.05 + 4.0i across c and 0.05 + 4.0i along c."]}, "run_times": {"this_property": ["r²SCAN single point with independent-particle optics (8 atoms, 810 k-points, 77 empty bands, k·p interpolation between the k-points, spin-polarised): 74 min on 4 vCPUs (AMD EPYC)."]}}